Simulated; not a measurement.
{"material": "R-3m As(0001) on P4/mmm TaRu(101)", "family": "joints between two conductors", "design": {"substrate": "TaRu", "film": "As", "fit": 1}, "method": "One abrupt interface between two stoichiometric slabs in vacuum, at 0 K, with the film strained to the substrate. Indices are on the axes of each space group's standard setting. Each crystal was relaxed beforehand in r²SCAN+rVV10 in VASP. The learned potential PET-MAD ranked its faces and endings, and with D3 chose the arrangement, and but for magnetic metals and some other magnets set the film's thinning and inner displacements and each slab's far face, which DFT holds as they are. r²SCAN+rVV10 in our DFT code (PAW, 480 eV, dipole correction) relaxed up to 6 Å on each side of the interface, and the same atoms of each slab alone, for up to three pairs of endings. The values are those of the pair with the highest work of separation less the cost of its two cuts, which is the potential's less what the bare slabs gain in DFT.", "check_against_measurements": {"summary": "The works were compared with published values for 30 pairs. The 6 pairs of solid elements, whose values rest on estimated surface energies, were 0.27 J/m² off (root mean square), but the 24 of a metal on a carbide, nitride or boride, mostly measured as liquid drops and then raised by 28% (the median by which the solid metals' calculated surface energies exceed their liquids' measured surface tensions), were 1.3 J/m² too high on average, and their differences hardly beat predicting none (1.15 against 1.26 J/m²). The work functions of 41 faces, nearly all of elements, were 0.31 eV off, and 0.11 eV too low on average. Works between other compounds, and the distance, are unchecked. About a fifth of the library was added after this comparison: most of its magnets, ordered alloys and semimetals, every crystal of over 24 atoms, and those with Pr, Nd or a noble gas.", "properties": {"work of separation": {"bar": "missed, with an error in a change of 1.18 J/m², against a bar of 0.45 and 1.44 for predicting no change", "least_change_taken_as_resolved": "1.45 J/m²"}, "contact potential": {"bar": "missed, with an error in a change of 0.41 eV, against a bar of 0.30 and 0.82 for predicting no change", "least_change_taken_as_resolved": "0.45 eV"}}}, "warnings": ["Nothing tests how far the two crystals would react in time, or whether this interface could be grown. Other faces, endings or oxygen contents can give very different values."], "caution": "Some of these results are doubtful; see the notes after them.", "substrate": {"formula": "TaRu", "space_group": "P4/mmm", "lattice_lengths_A": [3.042, 3.042, 3.378], "face": "(101)", "cells_in_the_ending": 1, "outer_planes_before_relaxing": "TaRu, TaRu at 2.3 Å", "on_the_relaxed_bare_face": "each element's outermost atom lies at a depth of 0.0 Å for Ta and 0.2 Å for Ru", "bare_work_function_eV": 4.7}, "film": {"formula": "As", "space_group": "R-3m", "lattice_lengths_A": [3.765, 3.765, 10.711], "face": "(0001)", "cells_in_the_ending": 1, "outer_planes_before_relaxing": "As, As at 1.3 Å", "note": "The lattice lengths are the unstrained crystal's, and the bare levels the strained film's.", "bare_work_function_eV": 4.49}, "fit": "8 cells of As(0001) on 7 of TaRu(101), with [4-510] along [2-1-2], in 96.8 Å² and 148 atoms; the film is strained by +2.4% and −3.8% in the plane and +1.9% along its normal", "values": {"work_of_separation_J_per_m2": 2.12, "shortest_distance_across_A": 2.42, "contact_potential_eV": -0.21}, "standard_errors": {}, "definitions": {"work_of_separation_J_per_m2": "The energy to part the interface into two relaxed slabs, with the film still strained.", "shortest_distance_across_A": "The shortest distance between an atom of the substrate and one of the film.", "contact_potential_eV": "The film's work function less the substrate's, on the bare faces that join."}, "search": ["the learned potential PET-MAD, with D3's dispersion, relaxed 32 placings, and has a work of separation of 2.41 J/m² for this one", "TaRu ends, before relaxing and in one cell of its face, in TaRu, TaRu at 2.3 Å", "As ends, before relaxing and in one cell of its face, in As, As at 1.3 Å"], "other_endings": [], "bonding": "shortest distance across 2.42 Å (As–Ru, the film's atom first); contacts within 1.17 times their covalent radii and 0.7 Å of both atoms' shortest: As–Ru 7.2 per nm² at 2.42–2.58 Å, As–Ta 17.6 per nm² at 2.54–3.27 Å", "structure": {"cell_A": [[3.042, 9.092, 0.0], [-9.126, 4.546, 0.0], [0.0, 0.0, 40.32]], "symbols": "Ta Ru Ta Ru Ta Ru Ta Ru Ta Ru Ta Ru Ta Ru Ta Ru Ta Ru Ta Ru Ta Ru Ta Ru Ta Ru Ta Ru Ta Ru Ta Ru Ta Ru Ta Ru Ta Ru Ta Ru Ta Ru Ta Ru Ta Ru Ta Ru Ta Ru Ta Ru Ta Ru Ta Ru Ta Ru Ta Ru Ta Ru Ta Ru Ta Ru Ta Ru Ta Ru Ta Ru Ta Ru Ta Ru Ta Ru Ta Ru Ta Ru Ta Ru As As As As As As As As As As As As As As As As As As As As As As As As As As As As As As As As As As As As As As As As As As As As As As As As As As As As As As As As As As As As As As As As", "substrate_atoms": 84, "positions_from_the_learned_potential_A": [[-6.08, 7.58, 7.03], [-4.56, 5.32, 7.24], [-6.08, 5.31, 9.28], [-4.56, 7.59, 9.3], [-6.08, 7.53, 11.56], [-4.56, 5.26, 11.56], [-6.23, 5.08, 13.88], [-4.55, 7.48, 13.7], [-6.1, 6.99, 15.96], [-4.55, 4.7, 16.24], [-6.03, 4.74, 18.56], [-4.58, 7.13, 18.07], [-6.08, 12.13, 7.03], [-4.56, 9.86, 7.24], [-6.08, 9.86, 9.28], [-4.56, 12.13, 9.3], [-6.08, 12.08, 11.56], [-4.56, 9.8, 11.56], [-6.02, 9.62, 13.82], [-4.53, 11.76, 13.87], [-6.07, 11.62, 16.14], [-4.54, 9.36, 16.09], [-6.09, 9.22, 18.45], [-4.53, 11.53, 18.2], [-3.04, 7.58, 7.03], [-1.52, 5.32, 7.24], [-3.04, 5.31, 9.28], [-1.52, 7.59, 9.3], [-3.04, 7.53, 11.56], [-1.52, 5.26, 11.56], [-3.2, 5.12, 13.87], [-1.53, 7.3, 13.83], [-3.09, 7.07, 16.05], [-1.53, 4.77, 16.04], [-2.97, 4.63, 18.62], [-1.58, 6.86, 18.1], [-6.08, 3.04, 7.03], [-1.52, 9.86, 7.24], [-3.04, 9.86, 9.28], [-4.56, 3.04, 9.3], [-3.04, 12.08, 11.56], [-1.52, 9.8, 11.56], [-2.84, 9.63, 13.86], [-4.56, 2.9, 13.72], [-2.98, 11.62, 16.08], [-1.53, 9.24, 16.25], [-3.04, 9.3, 18.51], [-4.52, 2.45, 18.13], [0.0, 3.04, 7.03], [-7.6, 5.32, 7.24], [0.0, 0.76, 9.28], [-7.61, 7.59, 9.3], [0.0, 2.99, 11.56], [-7.6, 5.26, 11.56], [-0.02, 0.46, 13.86], [-7.61, 7.5, 13.67], [0.0, 2.4, 15.94], [-7.59, 4.66, 16.27], [-0.04, 0.17, 18.56], [-7.58, 7.07, 18.08], [0.0, 7.58, 7.03], [1.52, 5.32, 7.24], [0.0, 5.31, 9.28], [1.52, 7.59, 9.3], [0.0, 7.53, 11.56], [1.52, 5.26, 11.56], [-0.05, 5.09, 13.83], [1.53, 7.19, 13.89], [-0.02, 7.1, 16.12], [1.54, 4.79, 16.04], [0.0, 4.68, 18.28], [1.53, 6.89, 18.23], [-3.04, 3.04, 7.03], [-1.52, 0.77, 7.24], [0.0, 9.86, 9.28], [-1.52, 3.04, 9.3], [-3.04, 2.99, 11.56], [1.52, 9.8, 11.56], [0.13, 9.59, 13.87], [-1.54, 2.95, 13.67], [-3.0, 2.46, 15.98], [1.54, 9.17, 16.25], [0.08, 9.35, 18.56], [-1.47, 2.47, 18.01], [0.83, 3.76, 33.29], [-6.27, 9.03, 31.98], [-4.2, 9.64, 29.4], [0.88, 3.55, 28.11], [-6.22, 8.87, 25.75], [-4.21, 9.59, 24.48], [1.0, 3.19, 22.2], [-6.21, 8.84, 21.09], [-4.5, 7.74, 33.29], [-2.46, 8.47, 31.98], [-0.4, 9.07, 29.4], [-4.45, 7.53, 28.11], [-2.42, 8.3, 25.75], [-0.37, 9.03, 24.45], [-4.37, 7.66, 22.24], [-1.35, 8.0, 20.2], [-1.45, 0.92, 33.29], [-8.55, 6.19, 31.98], [-6.48, 6.8, 29.4], [-1.4, 0.71, 28.11], [-8.5, 6.03, 25.75], [-6.46, 6.73, 24.45], [-1.54, 0.89, 20.81], [-7.81, 6.03, 20.34], [-6.78, 4.89, 33.29], [-4.75, 5.63, 31.98], [-2.68, 6.23, 29.4], [-6.73, 4.69, 28.11], [-4.7, 5.46, 25.75], [-2.66, 6.19, 24.45], [-6.04, 4.63, 21.26], [-4.29, 6.17, 20.25], [-2.98, 4.33, 33.29], [-0.94, 5.06, 31.98], [1.13, 5.66, 29.4], [-2.92, 4.12, 28.11], [-0.9, 4.89, 25.75], [1.13, 5.59, 24.43], [-2.77, 4.2, 21.45], [-0.48, 4.63, 20.81], [-6.02, 11.14, 33.29], [-3.98, 11.88, 31.98], [-4.96, 3.39, 29.4], [-5.97, 10.94, 28.11], [-3.94, 11.71, 25.75], [-4.94, 3.33, 24.45], [-5.87, 10.94, 22.25], [-4.06, 11.32, 20.57], [-2.21, 10.58, 33.29], [-3.22, 2.22, 31.98], [-1.16, 2.82, 29.4], [-2.16, 10.37, 28.11], [-3.18, 2.05, 25.75], [-1.16, 2.78, 24.44], [-2.74, 9.45, 21.61], [-3.74, 2.21, 20.45], [-0.69, 7.17, 33.29], [1.34, 7.9, 31.98], [-5.72, 13.05, 29.4], [-0.64, 6.96, 28.11], [1.38, 7.73, 25.75], [-5.71, 13.04, 24.45], [-0.29, 6.74, 22.07], [1.68, 7.48, 20.63]], "relaxed_positions_A": [[-6.08, 7.58, 7.03], [-4.56, 5.32, 7.24], [-6.08, 5.31, 9.28], [-4.56, 7.59, 9.3], [-6.08, 7.53, 11.56], [-4.56, 5.26, 11.56], [-6.25, 4.98, 13.88], [-4.55, 7.39, 13.7], [-6.07, 6.88, 15.94], [-4.52, 4.59, 16.25], [-6.14, 4.64, 18.56], [-4.54, 7.03, 18.17], [-6.08, 12.13, 7.03], [-4.56, 9.86, 7.24], [-6.08, 9.86, 9.28], [-4.56, 12.13, 9.3], [-6.08, 12.08, 11.56], [-4.56, 9.8, 11.56], [-5.99, 9.54, 13.86], [-4.51, 11.61, 13.93], [-6.04, 11.54, 16.19], [-4.53, 9.25, 16.16], [-6.05, 9.15, 18.47], [-4.46, 11.42, 18.27], [-3.04, 7.58, 7.03], [-1.52, 5.32, 7.24], [-3.04, 5.31, 9.28], [-1.52, 7.59, 9.3], [-3.04, 7.53, 11.56], [-1.52, 5.26, 11.56], [-3.24, 5.02, 13.9], [-1.53, 7.08, 13.97], [-3.1, 6.96, 16.11], [-1.51, 4.71, 16.04], [-2.99, 4.52, 18.48], [-1.55, 6.71, 18.2], [-6.08, 3.04, 7.03], [-1.52, 9.86, 7.24], [-3.04, 9.86, 9.28], [-4.56, 3.04, 9.3], [-3.04, 12.08, 11.56], [-1.52, 9.8, 11.56], [-2.78, 9.47, 13.86], [-4.55, 2.77, 13.71], [-2.96, 11.51, 16.07], [-1.52, 9.15, 16.26], [-2.96, 9.18, 18.5], [-4.48, 2.37, 18.15], [0.0, 3.04, 7.03], [-7.6, 5.32, 7.24], [0.0, 0.76, 9.28], [-7.61, 7.59, 9.3], [0.0, 2.99, 11.56], [-7.6, 5.26, 11.56], [-0.02, 0.35, 13.83], [-7.59, 7.43, 13.65], [0.06, 2.28, 15.9], [-7.56, 4.56, 16.3], [-0.05, 0.04, 18.72], [-7.54, 7.06, 18.09], [0.0, 7.58, 7.03], [1.52, 5.32, 7.24], [0.0, 5.31, 9.28], [1.52, 7.59, 9.3], [0.0, 7.53, 11.56], [1.52, 5.26, 11.56], [-0.03, 4.98, 13.86], [1.55, 7.03, 13.99], [-0.01, 7.02, 16.18], [1.57, 4.72, 16.06], [0.03, 4.58, 18.28], [1.57, 6.74, 18.25], [-3.04, 3.04, 7.03], [-1.52, 0.77, 7.24], [0.0, 9.86, 9.28], [-1.52, 3.04, 9.3], [-3.04, 2.99, 11.56], [1.52, 9.8, 11.56], [0.13, 9.4, 13.82], [-1.53, 2.88, 13.65], [-2.97, 2.31, 15.89], [1.57, 9.11, 16.26], [0.1, 9.32, 18.5], [-1.45, 2.5, 18.04], [0.84, 3.63, 33.44], [-6.25, 8.91, 32.13], [-4.19, 9.52, 29.55], [0.89, 3.43, 28.26], [-6.21, 8.74, 25.9], [-4.19, 9.46, 24.62], [0.95, 3.15, 22.24], [-6.15, 8.68, 21.21], [-4.48, 7.61, 33.44], [-2.45, 8.34, 32.13], [-0.38, 8.95, 29.55], [-4.43, 7.4, 28.26], [-2.41, 8.17, 25.9], [-0.36, 8.91, 24.61], [-4.37, 7.48, 22.41], [-1.2, 7.99, 20.24], [-1.44, 0.79, 33.44], [-8.54, 6.07, 32.13], [-6.47, 6.68, 29.55], [-1.39, 0.58, 28.26], [-8.49, 5.9, 25.9], [-6.47, 6.62, 24.61], [-1.54, 1.47, 20.4], [-7.79, 6.01, 20.34], [-6.77, 4.77, 33.44], [-4.73, 5.5, 32.13], [-2.67, 6.11, 29.55], [-6.72, 4.56, 28.26], [-4.69, 5.33, 25.9], [-2.64, 6.05, 24.61], [-6.05, 4.55, 21.24], [-4.27, 6.06, 20.38], [-2.96, 4.2, 33.44], [-0.93, 4.93, 32.13], [1.14, 5.54, 29.55], [-2.91, 3.99, 28.26], [-0.89, 4.76, 25.9], [1.15, 5.48, 24.59], [-2.74, 4.39, 21.46], [-0.36, 4.77, 20.88], [-6.01, 11.02, 33.44], [-3.97, 11.75, 32.13], [-4.95, 3.27, 29.55], [-5.96, 10.81, 28.26], [-3.93, 11.58, 25.9], [-4.93, 3.21, 24.6], [-5.73, 10.77, 22.28], [-3.86, 11.04, 20.63], [-2.2, 10.45, 33.44], [-3.21, 2.09, 32.13], [-1.14, 2.7, 29.55], [-2.15, 10.24, 28.26], [-3.17, 1.92, 25.9], [-1.15, 2.65, 24.61], [-2.69, 9.17, 21.76], [-3.87, 2.35, 20.48], [-0.68, 7.04, 33.44], [1.35, 7.77, 32.13], [-5.71, 12.93, 29.55], [-0.63, 6.84, 28.26], [1.4, 7.6, 25.9], [-5.7, 12.91, 24.6], [0.13, 6.91, 22.05], [2.09, 7.41, 20.54]], "largest_force_eV_per_A": 0.079}, "notes_on_the_results": {"warnings": ["As has few states at its Fermi level, which its faces, strain or doping can therefore move, and it's calculated without spin–orbit coupling.", "The joined cell has rearranged, moving an atom of As in As by 2.1 Å, and another search could end elsewhere."]}, "run_times": ["structure search with the learned potential PET-MAD and D3 (148 atoms): 195 s on 16 vCPUs (AMD EPYC).", "r²SCAN+rVV10 relaxation of a slab in our DFT code, 3 runs (64 to 148 atoms): 60 to 1,286 s each on 16 vCPUs (Intel Xeon).", "r²SCAN+rVV10 single point of a slab in our DFT code, 2 runs (84 to 148 atoms): 119 to 558 s each on 60 vCPUs (AMD EPYC, Intel Xeon).", "r²SCAN+rVV10 single point of a slab in our DFT code (64 atoms): 275 s on 16 vCPUs (Intel Xeon)."]}